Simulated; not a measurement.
{"formula": "Co22B6Sb", "space_group": "Fm-3m", "property": "Bader charges", "method": {"name": "r²SCAN, with Bader's analysis of the density", "program": "our DFT code", "known_error": "In our tests on over 100 crystals, our DFT code's and VASP's mean charges of an element differed by 0.01 e in the median, and by about 0.3 e at most, in perchlorates, where our DFT code's match a calculation with all the electrons."}, "notes": ["Sites are numbered by element in the order of the structure's list, and are given only where an element's atoms differ by 0.05 e or more.", "A Bader charge is not an oxidation state: in a salt it's usually smaller, and in an alloy it also counts how the atoms share the space.", "Our own script averages the atoms' charges, and gives any maximum of the density on a bond between two like atoms of a non-metal or metalloid to those atoms.", "Electrons between the atoms, as in an electride, count as an atom's unless the density has a maximum there.", "The values leave out spin–orbit coupling.", "The remaining notes are on the crystal's structure and ground state.", "r²SCAN puts the magnetic metals Cr, Fe and Co too low in energy beside many of their compounds, so one that has been made can seem unstable, most of all where that element is among its competing phases.", "r²SCAN can give a metal moments that are too large, or that the real one lacks, and can choose the wrong order."], "values": {"mean_charges_e": {"Co": 0.12, "B": -0.5, "Sb": 0.25}, "charges_of_unlike_sites_e": {"Co1": 0.32, "Co2": 0.12, "Co3": 0.1}, "mean_basin_volumes_Å3": {"Co": 10.3, "B": 7.6, "Sb": 15.0}}, "structure": {"cell": {"a": 10.471}, "sites": [["Co", "8c", 0.25, 0.25, 0.25], ["Co", "32f", 0.3801, 0.3801, 0.3801], ["Co", "48h", 0, 0.1736, 0.1736], ["B", "24e", 0.279, 0, 0], ["Sb", "4a", 0, 0, 0]], "relaxed_in": "r²SCAN", "starting_structure": "a calculated one from the Materials Project"}, "ground_state": {"method": "r²SCAN", "program": "our DFT code", "energy_above_hull_meV_per_atom": 88, "magnetic_order": "ferromagnetic"}, "run_times": {"this_property": ["Our DFT code, r²SCAN single point with Bader charges (29 atoms, 7×7×7 k-mesh, spin-polarised): 69 s on 16 vCPUs (AMD EPYC)."]}}